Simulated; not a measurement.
{"formula": "RbUI2Br8", "space_group": "P-1", "property": "refractive index and optical absorption", "method": {"name": "r²SCAN+rVV10 by independent particles, moved to HSE06's gap, without excitons, local fields, phonons or spin–orbit coupling", "program": "dft", "known_error": "We have no test on magnets, and in our tests on 54 other crystals with direct gaps over 1.2 eV, it missed the refractive index measured below the gap by 3% on average."}, "notes": ["Spin–orbit coupling, which is left out, splits a partly filled f shell, and may change the gap and this spectrum markedly.", "The onsets share the error of HSE06's gap. We have no test on such magnets, and in our tests on four magnetic dioxides of actinides HSE06 missed the measured gap by 0.3 eV on average.", "The remaining notes are on the crystal's structure and ground state.", "A partly filled 5f shell has several states in r²SCAN, and a calculation can end in one that is up to 0.1 eV per atom above the lowest, with another gap and another ranking of the magnetic orders.", "The ground state's moments on uranium are the spins alone, without the orbital moments that spin–orbit coupling brings. The real moments on uranium, and their order, may be quite different, or they may vanish.", "r²SCAN puts the filled 5f levels of uranium too high and the empty ones too low, so the real gap may be much wider than r²SCAN's, as it was by 1.5 to 2 eV in our tests of three dioxides.", "With spin–orbit coupling a gap in r²SCAN+rVV10 is usually too narrow, so it needn't be nearer the real one than the gap without.", "r²SCAN+rVV10 can choose the wrong magnetic order, or give one to a crystal that really has none."], "caution": "The crystal's structure or ground state is in some doubt; see the notes after the results.", "values": {"refractive_index_at_long_wavelengths": 2.09, "electronic_permittivity": 4.37, "refractive_index_at_589_nm": 2.32, "refractive_index_at_589_nm_by_polarisation": {"at 19° from a": 2.0, "at 47° from c": 2.06, "at 34° from b": 2.8}, "birefringence_at_long_wavelengths": 0.566, "birefringence_at_589_nm": 0.799, "abbe_number": null, "onset_of_direct_absorption_at_1_per_μm_eV": 2.24, "onset_above_band_gap_eV": 0.08, "onset_of_direct_absorption_at_10_per_μm_eV": 3.14, "direct_absorption_at_589_nm_per_μm": 0, "efficiency_of_an_ideal_solar_cell_0.5_μm_thick_by_direct_absorption_percent": 17.3}, "structure": {"cell": {"a": 7.484, "b": 7.633, "c": 8.902, "alpha": 100.28, "beta": 88.7, "gamma": 117.26}, "sites": [["Rb", "1a", 0, 0, 0], ["U", "1b", 0, 0, 0.5], ["I", "2i", 0.6686, 0.4708, 0.8064], ["Br", "2i", 0.2066, 0.8717, 0.6513], ["Br", "2i", -0.0964, 0.6856, 0.2741], ["Br", "2i", 0.339, 0.2166, 0.3584], ["Br", "2i", 0.3636, 0.7802, 1.0282]], "relaxed_in": "r²SCAN+rVV10", "starting_structure": "a calculated one from the Alexandria database"}, "ground_state": {"method": "r²SCAN+rVV10", "program": "dft", "energy_above_hull_meV_per_atom": 36, "magnetic_order": "antiferromagnetic"}, "notes_on_the_results": {"notes": ["Every transition is moved up by 0.88 eV, which makes the least direct gap 2.18 eV, as in HSE06. That is also its band gap, to within 0.02 eV.", "The transition across r²SCAN+rVV10's least direct gap is weak: its Kane energy 2|p|²/m is 0.01 eV, as a mean over polarisations. The first transition at that point whose mean Kane energy is 1 eV or more lies 2.41 eV higher.", "Some polarisation reaches 1 per μm at 2.21 eV, and at 2.33 eV all of them do, a spread of 0.11 eV. The first polarisation lies at 40° from c and the last at 11° from a, 61° apart.", "Up to 9 eV, the mean ε₂, smoothed by 0.1 eV, has peaks of 3.0 at 3.5 eV, 4.7 at 4.6 eV and 2.7 at 7.1 eV.", "The mean index rises by 0.1807 from 656 to 486 nm, for an Abbe number of 7.3, which doesn't count, since the crystal absorbs at or near those wavelengths.", "Sunlight (AM1.5G) offers 11.3 mA/cm² above the band gap of 2.16 eV, of which a film 500 nm thick on a mirror, with no reflection at its front, absorbs 10.1. With only the radiative loss of a perfect absorber with that gap, a film's efficiency would be 17.3%.", "In a magnet one shift for all transitions is crude, and those within an ion's own shell, which colour many such crystals, are missing. Local fields, which are strong in a molecule or a molecular ion, would lower the index most along its bonds, and can halve the birefringence. With uranium, spin–orbit coupling could lower the edge by anything from almost nothing to about 1.2 eV, and no value from this spectrum is corrected for that. If p, d or f levels of uranium and I form a band edge, spin–orbit coupling mixes them, which can brighten a weak or forbidden transition, though not one that parity forbids, and can shrink the spread between polarisations. r²SCAN+rVV10 misplaces the f levels of uranium, so the transitions from or to them are unreliable.", "The remaining notes are on the crystal's structure and ground state.", "The crystal's relaxation moved far from the starting structure.", "The crystal's strongest bonds, judged by their lengths, formed layers before its relaxation, and now form a three-dimensional network.", "The spins lie 7.5 Å or more apart and hardly couple, so they would be paramagnetic at all but the lowest temperatures."]}, "run_times": {"this_property": ["HSE06 single point with band energies, 2 runs (24 atoms, 8 k-points, bands at 5 k-points, spin-polarised): 17 to 18 min each on 32 vCPUs (Intel Xeon).", "PBEsol+U single point, 2 runs (24 atoms, 4 k-points, spin-polarised): 55 to 62 s each on 4 vCPUs (Intel Xeon).", "PBEsol+U search for the lowest filling of the orbitals (24 atoms, 4 k-points, spin-polarised, light settings): 2.8 min on 4 vCPUs (Intel Xeon).", "r²SCAN+rVV10 single point with independent-particle optics, 2 runs (24 atoms, 60 k-points, spin-polarised): 3.7 min (1 k-point for the optics, 65 empty bands) and 76 min (173 empty bands, k·p interpolation between the k-points) on 16 vCPUs (Intel Xeon).", "Together these used 40 vCPU-hours."]}}